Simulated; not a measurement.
{"formula": "SrHfO3", "space_group": "I4/mcm", "property": "point defect", "of": {"defect": "Al on Hf's site"}, "method": {"name": "r²SCAN supercell at one k-point, searched from several starting structures in PBEsol, relaxed in VASP, given its energies by single points in our DFT code, corrected for its size, and set against HSE06's band edges", "program": "VASP 6.6.1 for the supercells' structures, with our DFT code for their energies, our DFT code for the band edges and the permittivity, and pydefect 0.10.1 for the correction", "known_error": "Twenty-four acceptors' levels were 0.26 eV from measured ones on average, and mostly too deep, and localised holes were up to 0.8 eV too deep; formation energies were 0.5 eV off for Schottky and Frenkel pairs, nearly all in halides, and a like calculation of neutral oxygen vacancies was 0.8 eV off. All those tests but the oxygen vacancies' had VASP's energies for the supercells, and not our DFT code's. The cells weren't relaxed again in our DFT code, which would usually change the energies only slightly. A capture's relaxation and emission peak are more sensitive to that."}, "notes": ["Charges from +3 to −1 were calculated, in a supercell of 60 atoms whose images lie 10.0 Å apart. There, at one mean-value k-point, away from Γ, VASP relaxed 16 defect structures with PBEsol, and then, with r²SCAN, the best at each charge that the defect held. A relaxation stops, often at its first step in the second functional, once it is predicted to gain under 4 meV more in the first or 8 meV in the second, and that gain is counted. One that runs out of steps may have up to 50 meV left. The size correction (after Kumagai and Oba) uses a static permittivity of 26 to 38 by axis.", "The remaining notes are on the crystal's structure and ground state.", "A real form can lie above another if it is made at high pressure or temperature. DFT can also misrank two forms, as r²SCAN puts rutile above anatase, and hcp Co above bcc.", "The gap in r²SCAN is typically 20 to 30% too narrow, by our tests.", "With spin–orbit coupling a gap in r²SCAN is usually too narrow, so it needn't be nearer the real one than the gap without."], "caution": "Some of these results are doubtful; see the notes after them.", "structure": {"cell": {"a": 5.742, "c": 8.295}, "sites": [["Sr", "4b", 0, 0.5, 0.25], ["Hf", "4c", 0, 0, 0], ["O", "4a", 0, 0, 0.25], ["O", "8h", 0.1958, 0.6958, 0]], "relaxed_in": "r²SCAN", "starting_structure": "a calculated one from the Materials Project"}, "values": {"host_band_gap_eV": 5.72, "stable_charges": [1, 0, -1], "further_charges_may_be_stable": true, "transition_levels": [{"charges": "+1/0", "above_valence_band_eV": null, "below_conduction_band_eV": null}, {"charges": "0/-1", "above_valence_band_eV": 1.16, "below_conduction_band_eV": 4.56, "kind": "hole localised at the defect"}], "formation_energy_with_fermi_level_at_valence_band_top_eV": {"+1": null, "0": 1.59, "-1": 2.76}, "formation_energy_with_fermi_level_in_mid_gap_eV": -0.1, "growth_for_these_energies": {"favours_the_defect": "most", "chemical_potentials_from_elements_at_0_K_eV": {"Al": -7.05, "Hf": -10.05}, "in_equilibrium_with": ["O₂ gas at 1000 K and 1 bar", "solid Sr₃Al₄O₉ (structure by analogy)", "solid Sr₁₀Al₆O₁₉ from the Materials Project"]}, "unpaired_electrons": {"+1": null, "0": 1, "-1": 0}, "capture_of_a_carrier": {"charge_before": 0, "captures": "electron", "zero_phonon_line_eV": 4.56, "relaxation_energy_eV": 1.21, "mean_phonon_energy_meV": 54, "huang_rhys_factor": 22.4, "classical_barrier_to_nonradiative_capture_eV": 2.33, "emission_peak_if_radiative_eV": 3.35, "emission_width_at_300_K_eV": 0.68}}, "ground_state": {"method": "r²SCAN", "program": "our DFT code", "energy_above_hull_meV_per_atom": 7, "magnetic_order": "none"}, "notes_on_the_results": {"notes": ["The perfect crystal gains by a distortion that a defect or a carrier set off in another calculation, so it is probably unstable at 0 K, and these numbers are for the undistorted form.", "Aligned by the mean electrostatic potential, HSE06's valence-band top lies 0.71 eV below r²SCAN's, and its conduction-band bottom 0.36 eV above r²SCAN's, whose gap is 4.66 eV with the supercell's settings. These values leave out spin–orbit coupling, which narrows the ground state's gap by 0.12 eV. Unless it is said below, a deep level stays put while those edges move, so its depth changes by that edge's shift.", "The formation energies and levels are from single points in our DFT code with r²SCAN, at the same k-point, on the structures that VASP relaxed: the perfect cell's and the defect's at charges of +3, +2, +1, 0 and −1, and also as the trapped hole distorts it. The elements' energies are our DFT code's too, as the chemical potentials are. The structures, the spins, the orbitals that decide which states count and the relaxation that follows a capture are VASP's. So are r²SCAN's own gap and band edges above, and the energy by which the perfect crystal traps a carrier, which therefore compares only roughly with the energies here.", "The level (+1/0) isn't settled, since if the localised hole comes out too deep, it comes out too near the valence band. At the level (0/−1) the hole is localised on a single O (one with 1 Al, 1 Hf and 4 Sr neighbours). Its energy is taken from the orbital that it empties, in the distorted cell with that orbital filled, since r²SCAN would spread it out, and moves with the valence-band top from r²SCAN to HSE06.", "At a charge of −1, it has 6 O at 1.97 to 2.01 Å, where Hf had 6 O at 2.08 Å. At a charge of +1, it has 6 O at 1.80 to 2.13 Å, where Hf had 6 O at 2.08 Å, and lies 0.3 Å off the site, and one O atom has moved 1.0 Å off its site. At a charge of 0 the defect has the localised hole. 66% of its orbital is on one O, with 18% in all on two more O nearby. The first O's bond to Al, of 1.97 Å, shortens by 0.01 Å, its bond to Hf, of 2.09 Å, lengthens by 0.23 Å, and its 4 bonds to Sr, of 2.62 to 3.01 Å, lengthen by between 0.03 and 0.10 Å.", "At a charge of 0 the defect can capture an electron from the conduction-band bottom, which frees 4.56 eV. The atoms then move, by 2.8 amu^½ Å in mass-weighted distance, and give 1.21 eV to phonons, so the emission peaks at 3.35 eV. Of that relaxation, 0.44 eV is the correction for the cell's size, mostly for the ions' polarisation beyond it. The motion and its forces are only those within the cell. By the forces that set off that motion, the phonons' mean energy is 54 meV, and so the Huang–Rhys factor is 22. That makes the band 0.60 eV wide at half its height in the cold, and 0.68 eV at 300 K. The two states' parabolas cross 2.3 eV up, which is the classical barrier to capture without light. Any error in HSE06's gap passes into these energies. Stiff modes rule the phonons' mean energy, so the Huang–Rhys factor is a lower bound. In our tests in GaN, this method's emission peaks were 0.15 to 0.9 eV too low.", "A state at a charge of +2 isn't counted, since this method can't put a further, loosely held hole on the same footing as the trapped first one.", "By this method a hole also traps itself in the perfect crystal, by 0.49 eV, so no more than the rest of its depth binds it to the defect.", "O₂ is taken as no richer than at 1000 K and 1 bar, and all else is at 0 K. With the Fermi level less than 2.97 eV below the conduction-band bottom its energy is below zero, so it would form until it had pushed the Fermi level back.", "The charge 0 is stable by only 0.17 eV, which is within this method's error, so it may not be stable at all. This Al has no valence electron left to give once the defect's charge is −1, so at +1 the further holes are on the host's atoms, some of which may have formed a new bond. Only the nearest neighbours are listed, so longer bonds may be left out. HSE06 often makes so wide a gap too narrow, by a few tenths of an eV or, in the widest, by over 2 eV, so levels may lie further from one edge or both than is given, and one just inside the true gap may be missed. The edges' error also passes into the formation energies of charged states, and of those with a shallow or localised carrier.", "With two or more holes, this defect may have a lower structure than the search found, since two O atoms can then bond, and not every pair was tried. So the values that this is likeliest to change aren't given, and the others are for the structures that were found.", "The remaining notes are on the crystal's structure and ground state.", "The crystal lies 7 meV per atom above another structure of this formula, one from the Materials Project in space group Pnma."]}, "run_times": {"this_property": ["Our DFT code, HSE06 single point with band energies (10 atoms, 75 k-points, bands at 2 k-points): 29 s on 16 vCPUs (AMD EPYC).", "Our DFT code, r²SCAN single point with band energies, 2 runs (10 atoms, 5×5×5 k-mesh): 8 s (bands at 16 k-points) and 9 s (bands at 4 k-points) on 4 vCPUs.", "Our DFT code, r²SCAN DFPT Γ-point phonons, permittivity and Born charges with their ground state (10 atoms, 75 k-points, further k-points of its own for the field's response): 50 s on 4 vCPUs (Intel Xeon 6975P-C).", "pydefect, finite-size charge corrections, 25 runs: 1 to 4 s each on 4 vCPUs, summing to 53 s.", "Our DFT code, r²SCAN single point, 7 runs (60 atoms, 1 k-point): from 22 s (charged cell) to 45 s (spin-polarised, charged cell) on 4 vCPUs (Intel Xeon), summing to 3.7 min.", "Its runs, timed or not, include those on the perfect crystal, and any on an element, but not those behind its hull of competing phases."]}}